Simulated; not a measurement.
{"material": "amorphous SiO₂/largely crystalline HfO₂ with an oxide layer of 75% Ce and 25% V", "family": "dipole layers between amorphous silica and largely crystalline hafnia", "design": {"dopant": "V", "codopant": "Ce", "share": 75}, "added_cations_1e14_per_cm2": {"Ce": 5.44, "V": 1.81}, "method": "Learned potentials made this structure. NEP89 quenched the two films, and PET-MAD relaxed them, and then, with every mass set to 25 u, melted the middle of the stack at 5000 K, held it at 3200 K for 4.5 ps, cooled it to 1400 K in 9 ps and then to 100 K, and relaxed it. r²SCAN at 500 eV (PAW, Γ point, dipole correction) then relaxed it for up to 12 steps, towards 0.12 eV/Å. Atoms tagged 0 stayed where the potentials put them, and those tagged 2 moved as one body. The undoped stacks' and crystalline oxides' values were calculated beforehand in the DFT code, with the same PAW files. A threshold shift is the vacuum step of a blank, which is the same stack with a layer of HfO₂, less this stack's.", "check_against_measurements": "This method missed its check: for six elements, differences between mean shifts were 0.32 V off, where 0.25 was allowed and predicting no change gives 0.44. That supports a large change's direction, and not its size. The other quantities are unchecked. No measured shift was compared for Ce. No measured shift was compared for V.", "limits": "There is no silicon channel, gate metal or fixed charge, and the layer was put at the interface by hand. The potentials have no explicit long-range electrostatics. PET-MAD's energies favour large dipoles more than r²SCAN's do, so it probably exaggerates differences between layers. The slab's free faces can set its gap. The melt's height is fixed by an assumed volume for each oxide, which the added thickness mostly repeats.", "note": "This is one small glass. Its step scatters from glass to glass by 0.6 to 1.2 V, depending on the layer, so only the mean of many is a prediction. A state's shares are as the DFT code divides it among the atoms, and another division would give other shares.", "zero_of_the_shifts": "The blank only adds HfO₂ to HfO₂, which should shift nothing, yet its vacuum step lies 0.26 ± 0.05 V from that of the stack with no layer, for an unknown cause. So the zero of these shifts is unsure by about that much, and those from the blank were mostly more negative than the measured ones.", "threshold_shift_of_all_cells_V": {"mean": -0.461, "standard_error": 0.061, "cells": 122, "mean_from_the_stack_with_no_layer": -0.198}, "r2SCAN": {"vacuum_step_hafnia_less_silica_eV": -0.941, "slab_gap_eV": 1.328, "highest_filled_state_shares": {"O": 0.95, "Si": 0.0, "Hf": 0.05, "Ce": 0.0, "V": 0.0}, "lowest_empty_state_shares": {"O": 0.04, "Si": 0.0, "Hf": 0.0, "Ce": 0.96, "V": 0.0}, "threshold_shift_V": -0.921, "largest_force_left_eV_per_angstrom": 0.347, "dopants": {"Ce": {"effective_coordination_number": 5.47, "oxygen_bond_angstrom": 2.246, "share_of_its_oxygens_on_Si": 0.3, "share_of_its_oxygens_on_Hf": 0.59}, "V": {"effective_coordination_number": 3.98, "oxygen_bond_angstrom": 1.713, "share_of_its_oxygens_on_Si": 0.0, "share_of_its_oxygens_on_Hf": 0.62}}, "Si_O_Si_bridges": 44, "oxygens_on_one_Si": 8, "O_O_bonds": 0}, "structure_from_the_learned_potentials": {"cell_angstrom": [10.5, 10.5, 30.0], "elements": "O O O O Si O Si O O O O O Si O O Si Si Si O Si Si O O O Si O Si O O Si O O O Si O O O O O Si Si O O Si O O O O O Si Si O O O O O O Si Si O Si O O O Si Si O O Si O O Si O Hf Hf O O O O O O O O O O O O Hf O O Hf Hf O O O Hf Hf O O Hf O Hf Hf O Hf Hf Hf Hf O O Hf O Hf O O O O O O O O O O Hf O O O O Hf Hf Hf Hf O O O O Hf O Hf O O Hf O O O O O O O O Ce O Ce O O Ce Ce O V Ce O O Ce V O O O O O", "tags": "0100111100100001010001101111000100100000111011001000101111110001101011012121122222111221122212221112111211211122221211112111212221121222222121111111111111111111111111111", "positions_angstrom": [[7.958, 3.794, 7.804], [7.84, 8.035, 12.206], [5.118, 6.359, 5.504], [9.864, 5.05, 6.254], [2.94, 9.596, 9.74], [0.969, 2.863, 10.06], [4.369, 3.684, 10.45], [2.387, 0.55, 10.144], [9.252, 0.925, 7.956], [0.346, 1.408, 5.823], [4.253, 2.277, 11.233], [6.62, 9.999, 7.818], [1.799, 3.466, 8.767], [5.679, 4.941, 7.593], [5.818, 0.955, 5.645], [9.508, 8.106, 12.269], [1.825, 1.175, 6.5], [6.94, 7.262, 11.043], [1.164, 7.209, 6.711], [4.845, 2.131, 6.196], [5.746, 4.946, 5.96], [5.874, 3.771, 9.805], [4.51, 10.286, 12.057], [1.703, 10.051, 6.506], [1.061, 1.316, 10.597], [6.439, 5.898, 11.801], [7.291, 4.583, 12.445], [6.424, 1.354, 12.382], [5.318, 7.782, 7.834], [0.31, 5.913, 7.285], [3.46, 8.271, 6.159], [1.967, 9.442, 16.03], [8.858, 8.914, 8.985], [5.643, 9.071, 8.767], [2.439, 9.378, 13.441], [2.117, 8.838, 8.585], [7.311, 4.863, 5.496], [4.976, 3.59, 5.444], [1.847, 2.175, 7.788], [2.095, 8.552, 6.986], [9.232, 7.434, 9.505], [3.013, 8.556, 10.98], [7.937, 0.834, 10.274], [9.296, 1.217, 6.326], [0.21, 0.506, 14.542], [3.295, 3.794, 9.244], [4.357, 10.012, 9.085], [9.771, 6.56, 8.311], [3.998, 4.831, 11.521], [6.4, 3.652, 8.277], [5.002, 7.804, 6.234], [8.697, 2.614, 5.75], [1.978, 5.909, 13.681], [8.28, 0.032, 5.777], [10.413, 0.314, 10.084], [9.86, 9.658, 12.439], [6.073, 8.394, 10.228], [9.031, 0.063, 9.301], [7.765, 1.767, 11.635], [4.568, 7.858, 13.117], [6.719, 10.214, 6.181], [3.318, 1.574, 5.922], [5.481, 2.404, 7.706], [6.844, 0.387, 17.345], [10.222, 0.604, 13.038], [8.514, 4.124, 6.308], [0.981, 1.333, 12.227], [6.064, 8.851, 5.556], [4.82, 1.325, 12.412], [7.892, 6.64, 9.903], [1.253, 4.799, 8.018], [3.641, 8.994, 12.426], [6.32, 2.458, 22.732], [9.092, 9.508, 20.306], [7.785, 2.456, 24.125], [4.979, 0.658, 20.893], [10.206, 4.27, 20.908], [1.067, 5.958, 22.735], [1.068, 9.463, 22.732], [1.07, 2.461, 22.742], [9.043, 9.471, 22.534], [3.831, 7.712, 24.491], [8.014, 3.829, 19.657], [2.521, 1.138, 19.986], [3.822, 7.13, 18.519], [6.637, 4.204, 24.554], [3.794, 9.472, 22.536], [9.318, 2.471, 20.363], [8.975, 1.572, 12.7], [3.83, 4.21, 24.502], [5.207, 7.706, 23.025], [7.79, 5.955, 24.124], [5.684, 5.388, 17.626], [1.392, 7.711, 24.544], [9.046, 2.459, 22.543], [5.201, 0.708, 23.024], [6.101, 4.285, 19.269], [5.168, 4.088, 20.984], [7.3, 8.964, 19.505], [10.451, 0.711, 23.027], [9.731, 3.596, 15.54], [3.574, 8.789, 17.128], [6.327, 0.374, 19.313], [6.643, 7.706, 24.55], [5.84, 7.578, 18.947], [6.22, 4.507, 15.648], [7.79, 9.46, 24.121], [3.972, 2.481, 20.309], [10.434, 0.668, 20.835], [6.596, 10.46, 14.743], [2.54, 5.958, 24.121], [6.317, 9.458, 22.735], [2.538, 2.46, 24.129], [9.077, 4.21, 24.498], [3.8, 3.958, 18.88], [1.386, 0.708, 24.553], [4.141, 1.672, 13.828], [7.012, 6.164, 19.849], [0.051, 6.184, 15.815], [4.306, 0.168, 16.26], [9.077, 0.708, 24.499], [6.142, 2.54, 15.995], [7.967, 0.896, 20.29], [8.997, 5.837, 20.344], [6.634, 0.708, 24.55], [4.213, 4.658, 15.583], [3.828, 0.711, 24.498], [1.389, 4.212, 24.556], [10.455, 7.711, 23.022], [0.68, 3.168, 16.838], [0.992, 0.559, 18.749], [10.454, 4.208, 23.03], [4.991, 7.902, 20.815], [9.044, 5.961, 22.538], [9.082, 7.712, 24.491], [3.797, 5.956, 22.538], [2.539, 9.463, 24.119], [3.795, 2.463, 22.543], [5.202, 4.205, 23.029], [9.868, 7.662, 20.834], [6.318, 5.954, 22.739], [3.495, 5.396, 17.396], [5.652, 2.269, 19.056], [4.828, 9.536, 18.764], [6.084, 6.343, 14.681], [5.64, 8.175, 16.811], [3.056, 7.103, 16.048], [10.111, 7.327, 13.512], [1.628, 3.063, 14.953], [9.532, 6.268, 18.449], [1.384, 7.84, 14.773], [7.716, 3.377, 11.417], [6.698, 8.249, 14.97], [8.701, 5.05, 13.065], [2.211, 9.352, 18.62], [2.354, 0.97, 14.89], [0.084, 4.604, 13.994], [1.651, 4.712, 17.408], [9.145, 6.422, 16.774], [4.148, 5.65, 13.447], [8.499, 7.913, 16.286], [10.12, 7.56, 10.855], [3.384, 9.306, 20.406], [5.914, 0.841, 16.017], [1.693, 1.426, 17.056], [10.35, 2.343, 18.625], [7.994, 5.249, 16.405], [6.236, 4.078, 13.585], [9.999, 9.79, 18.632]]}, "structure_after_r2SCAN": {"cell_angstrom": [10.5, 10.5, 30.0], "elements": "O O O O Si O Si O O O O O Si O O Si Si Si O Si Si O O O Si O Si O O Si O O O Si O O O O O Si Si O O Si O O O O O Si Si O O O O O O Si Si O Si O O O Si Si O O Si O O Si O Hf Hf O O O O O O O O O O O O Hf O O Hf Hf O O O Hf Hf O O Hf O Hf Hf O Hf Hf Hf Hf O O Hf O Hf O O O O O O O O O O Hf O O O O Hf Hf Hf Hf O O O O Hf O Hf O O Hf O O O O O O O O Ce O Ce O O Ce Ce O V Ce O O Ce V O O O O O", "tags": "0100111100100001010001101111000100100000111011001000101111110001101011012121122222111221122212221112111211211122221211112111212221121222222121111111111111111111111111111", "positions_angstrom": [[7.958, 3.794, 7.804], [7.937, 8.028, 12.204], [5.118, 6.359, 5.504], [9.864, 5.05, 6.254], [2.918, 9.65, 9.71], [0.924, 2.871, 10.027], [4.398, 3.568, 10.447], [2.381, 0.607, 10.103], [9.252, 0.925, 7.956], [0.346, 1.408, 5.823], [4.358, 2.089, 11.096], [6.62, 9.999, 7.818], [1.799, 3.466, 8.767], [5.679, 4.941, 7.593], [5.818, 0.955, 5.645], [9.602, 8.121, 12.306], [1.825, 1.175, 6.5], [7.001, 7.292, 11.053], [1.164, 7.209, 6.711], [4.845, 2.131, 6.196], [5.746, 4.946, 5.96], [5.892, 3.764, 9.804], [4.646, 10.152, 12.187], [1.703, 10.051, 6.506], [1.036, 1.334, 10.581], [6.437, 5.95, 11.811], [7.315, 4.635, 12.445], [6.462, 1.364, 12.448], [5.318, 7.782, 7.834], [0.31, 5.913, 7.285], [3.46, 8.271, 6.159], [2.344, 9.527, 15.994], [8.858, 8.914, 8.985], [5.643, 9.071, 8.767], [2.289, 9.682, 13.356], [2.117, 8.838, 8.585], [7.311, 4.863, 5.496], [4.976, 3.59, 5.444], [1.847, 2.175, 7.788], [2.095, 8.552, 6.986], [9.272, 7.446, 9.52], [2.941, 8.648, 10.971], [7.95, 0.856, 10.295], [9.296, 1.217, 6.326], [0.23, 0.623, 14.576], [3.29, 3.768, 9.28], [4.357, 10.012, 9.085], [9.771, 6.56, 8.311], [4.047, 4.62, 11.62], [6.4, 3.652, 8.277], [5.002, 7.804, 6.234], [8.697, 2.614, 5.75], [2.045, 5.794, 13.861], [8.28, 0.032, 5.777], [10.419, 0.291, 10.077], [9.902, 9.683, 12.49], [6.117, 8.407, 10.227], [9.026, 0.068, 9.308], [7.783, 1.788, 11.664], [3.923, 7.752, 13.264], [6.719, 10.214, 6.181], [3.318, 1.574, 5.922], [5.481, 2.404, 7.706], [7.146, 0.581, 17.484], [10.257, 0.646, 13.058], [8.514, 4.124, 6.308], [0.974, 1.376, 12.203], [6.064, 8.851, 5.556], [4.86, 1.252, 12.39], [7.948, 6.632, 9.937], [1.253, 4.799, 8.018], [3.48, 9.073, 12.44], [6.59, 2.638, 22.892], [9.37, 9.7, 20.484], [8.055, 2.635, 24.284], [5.246, 0.836, 21.035], [10.486, 4.454, 21.063], [1.337, 6.138, 22.895], [1.338, 9.642, 22.892], [1.34, 2.641, 22.902], [9.313, 9.651, 22.694], [4.101, 7.892, 24.651], [8.277, 3.978, 19.854], [2.802, 1.28, 20.112], [4.21, 7.213, 18.612], [6.908, 4.384, 24.714], [4.064, 9.652, 22.695], [9.61, 2.644, 20.54], [8.992, 1.591, 12.719], [4.1, 4.39, 24.661], [5.477, 7.886, 23.185], [8.06, 6.135, 24.283], [6.008, 5.214, 17.601], [1.663, 7.891, 24.704], [9.316, 2.639, 22.702], [5.471, 0.888, 23.184], [6.393, 4.437, 19.416], [5.462, 4.24, 21.136], [7.578, 9.18, 19.698], [10.722, 0.891, 23.186], [9.779, 4.03, 16.026], [3.88, 8.913, 17.238], [6.609, 0.586, 19.438], [6.913, 7.886, 24.71], [6.133, 7.815, 19.195], [6.449, 4.612, 15.656], [8.06, 9.64, 24.281], [4.235, 2.691, 20.458], [10.716, 0.841, 20.998], [6.916, 10.315, 14.909], [2.81, 6.138, 24.281], [6.587, 9.637, 22.895], [2.808, 2.639, 24.289], [9.347, 4.39, 24.658], [4.028, 4.153, 19.067], [1.656, 0.888, 24.713], [4.075, 1.717, 13.713], [7.274, 6.327, 19.944], [0.387, 6.485, 15.942], [4.64, 0.284, 16.347], [9.347, 0.888, 24.659], [6.442, 2.579, 15.854], [8.246, 1.093, 20.423], [9.263, 5.991, 20.509], [6.904, 0.888, 24.71], [4.436, 4.664, 15.639], [4.098, 0.891, 24.657], [1.659, 4.392, 24.716], [10.725, 7.891, 23.182], [0.869, 3.33, 17.008], [1.266, 0.718, 18.867], [10.724, 4.388, 23.19], [5.24, 8.105, 20.992], [9.314, 6.141, 22.698], [9.352, 7.892, 24.651], [4.067, 6.136, 22.698], [2.809, 9.643, 24.279], [4.065, 2.643, 22.703], [5.472, 4.384, 23.189], [10.106, 7.819, 20.958], [6.588, 6.134, 22.899], [3.815, 5.485, 17.485], [5.894, 2.452, 19.184], [5.103, 9.724, 18.902], [6.059, 6.496, 14.683], [6.028, 8.251, 17.032], [3.358, 7.195, 16.194], [10.24, 7.356, 13.559], [1.505, 3.165, 15.019], [9.758, 6.228, 18.546], [1.8, 7.886, 14.736], [7.724, 3.407, 11.441], [7.202, 8.118, 15.311], [8.703, 5.093, 13.117], [2.53, 9.521, 18.687], [2.367, 1.085, 14.93], [0.059, 4.8, 14.219], [1.967, 4.814, 17.459], [9.486, 6.663, 16.906], [4.227, 5.542, 13.507], [9.02, 8.261, 16.718], [10.181, 7.591, 10.861], [3.665, 9.572, 20.553], [6.254, 0.875, 16.076], [1.845, 1.522, 17.119], [10.635, 2.502, 18.798], [8.11, 5.962, 16.096], [6.263, 4.155, 13.592], [10.312, 9.919, 18.817]]}, "run_times": ["melt and quench of 2 cells with the learned potential PET-MAD, 64 runs (169 atoms): 2,076 to 7,426 s each on 4 vCPUs (AMD EPYC, Intel Xeon).", "r²SCAN relaxation, 126 runs (169 atoms): 527 to 4,284 s each on 16 vCPUs (AMD EPYC, Intel Xeon).", "HSE06 single point, 4 runs (169 atoms): 1,064 to 1,341 s each on 16 vCPUs (AMD EPYC, Intel Xeon).", "r²SCAN relaxation, with no result as it passed its time limit: 21,604 s on 16 vCPUs (Intel Xeon)."]}